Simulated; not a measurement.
{"material": "monolayer PtSe₂ on Au(110)", "family": "contacts to monolayer semiconductors", "design": {"channel": "PtSe2", "contact": "Au", "face": "(110)"}, "system": "monolayer PtSe₂ on Au(110)", "channel": "PtSe₂", "contact": "Au", "contact_structure": "fcc", "contact_face": "(110)", "method": "One unstrained sheet on a slab of the contact, relaxed in r²SCAN+rVV10 by our DFT code, with 0.1 eV of Gaussian smearing, from a structure that the learned potential PET-MAD had chosen and relaxed. The Fermi level and the electrostatic potential are from r²SCAN+rVV10 single points in our DFT code. The work of separation is from r²SCAN+rVV10 single points on the whole and its two parts, in our DFT code. The free sheet's HSE06 band edges, from our DFT code, with corrections for spin–orbit coupling and the k-mesh from r²SCAN+rVV10 in VASP 6.6.1 (our patched build), are placed by the electrostatic potential at the sheet's innermost atoms. The values are the cells' weighted mean. The sheet can shift the work function even of this contact's underside, so that is taken from a single point on each bare slab, with the contact's atoms left in place, in r²SCAN+rVV10 in our DFT code. The change in the vacuum level is counted from that bare underside too, so it includes any change that the sheet makes by moving the contact's top atoms.", "check_against_measurements": {"summary": "Against published spectra of 18 monolayers on clean conductors (such as those of Bruix et al.), hole barriers were 0.20 eV off (root mean square, and 0.64 at worst), and the change from one channel to another 0.13 eV off, while three monolayer transistors' electron barriers (Xing et al. and Liu et al.) were 0.16 to 0.63 eV under the calculated ones. The change from one contact to another is much less sure: in those spectra it was 0.23 eV off, no better than predicting no change (0.20), and in devices, mostly of thicker flakes that were calculated as one sheet, it was 0.34 eV off against 0.42, a gain that rests on one laboratory's series, with only 5 of 14 large calculated changes measured at half their size or more. One more measured contact gave no result, as its relaxation didn't settle. A later comparison, with one spectrum each of MoSSe, WSSe, PtTe₂, phosphorene, arsenene and PbI₂ (such as that of Sakano et al.), was worse: their hole barriers were 0.38 eV off (0.73 for phosphorene), and a change of channel 0.41 eV, against 0.73 for predicting none. Beyond those, only the dichalcogenides of Mo and W, PtSe₂, InSe and GaSe were compared. The other properties, the metallic compounds and most of the other contacts weren't.", "properties": {"electron barrier": {"bar": "missed, with an error of 0.23 eV in a change of contact in spectra, against 0.20 for predicting no change, though it met the bar in devices and, over all the spectra, for a change of channel", "least_change_taken_as_resolved": "0.45 eV"}, "hole barrier": {"bar": "missed, with an error of 0.23 eV in a change of contact in spectra, against 0.20 for predicting no change, though it met the bar in devices and, over all the spectra, for a change of channel", "least_change_taken_as_resolved": "0.45 eV"}}, "failed": {"a barrier's change between two contacts, against spectra": "an error in a change of 0.23 eV, against a bar of 0.40 and 0.20 for predicting no change, though it beat that against devices"}}, "limits": "This is an ideal, clean and static contact to an undoped sheet, unlike a metal that is evaporated straight onto one. The free sheet's edges are moved rigidly, which leaves out the contact's screening of the gap and the mixing of their states. Barriers read from transistors can be far lower. Only pure Fe, Co and Ni have spin, and no charge density wave is looked for, though a contact's free top layer can relax into one. A thin slab's work function and the change in its vacuum level swing with its thickness, and the sheet can settle differently on each slab. Here the two slabs' changes are 0.21 eV apart (4.1% of the work function).", "caution": "Some of these results are doubtful; see the notes after them.", "definitions": "The electron barrier is the sheet's conduction edge less the Fermi level, and the hole barrier the Fermi level less its valence edge. The spacing is between the two facing planes of atoms. The work of separation parts the two without letting either relax.", "free_sheet": {"structure": "1T", "lattice_A": [3.684, 3.684], "ionisation_energy_eV": 5.874, "electron_affinity_eV": 4.133}, "values": {"electron_barrier_eV": null, "hole_barrier_eV": null, "work_function_of_slab_underside_eV": 5.033, "vacuum_level_change_on_adding_sheet_eV": -0.19, "rigid_work_of_separation_J_per_m2": 0.937, "spacing_between_outer_planes_A": 2.404}, "cells": [{"contact_thickness": "6 planes", "contact_strains": [0.022, -0.0322], "area_A2": 94.05, "weight": 0.5, "values": {"electron_barrier_eV": null, "hole_barrier_eV": null, "work_function_of_slab_underside_eV": 5.064, "vacuum_level_change_on_adding_sheet_eV": -0.293, "rigid_work_of_separation_J_per_m2": 0.952, "spacing_between_outer_planes_A": 2.395}, "largest_force_eV_per_A": 0.018, "structure_from_learned_potential": {"cell_A": [[-1.842, 9.572, 0.0], [-9.211, -3.191, 0.0], [0.0, 0.0, 26.506]], "symbols": ["Pt", "Se", "Se", "Pt", "Se", "Se", "Pt", "Se", "Se", "Pt", "Se", "Se", "Pt", "Se", "Se", "Pt", "Se", "Se", "Pt", "Se", "Se", "Pt", "Se", "Se", "Au", "Au", "Au", "Au", "Au", "Au", "Au", "Au", "Au", "Au", "Au", "Au", "Au", "Au", "Au", "Au", "Au", "Au", "Au", "Au", "Au", "Au", "Au", "Au", "Au", "Au", "Au", "Au", "Au", "Au", "Au", "Au", "Au", "Au", "Au", "Au", "Au", "Au", "Au", "Au", "Au", "Au", "Au", "Au", "Au", "Au", "Au", "Au"], "positions_A": [[-10.78, 6.234, 18.127], [-10.749, 8.352, 19.449], [-8.919, 7.279, 16.775], [-12.587, 9.405, 18.109], [-12.578, 11.542, 19.441], [-10.735, 10.432, 16.727], [-7.105, 6.243, 18.182], [-7.109, 8.382, 19.506], [-5.31, 7.332, 16.823], [-8.91, 9.41, 18.103], [-8.93, 11.557, 19.426], [-7.023, 10.508, 16.771], [-10.774, 12.605, 18.069], [-10.793, 14.712, 19.464], [-8.918, 13.72, 16.788], [-3.41, 6.236, 18.145], [-3.411, 8.358, 19.499], [-1.612, 7.288, 16.779], [-5.24, 9.433, 18.165], [-5.23, 11.566, 19.483], [-3.406, 10.468, 16.768], [-7.067, 12.622, 18.117], [-7.078, 14.737, 19.502], [-5.222, 13.684, 16.828], [-4.567, -1.678, 14.381], [-8.558, -0.366, 14.31], [-0.043, 0.106, 14.318], [-3.954, 1.177, 14.367], [-7.811, 2.356, 14.289], [-3.243, 4.029, 14.31], [-7.104, 5.108, 14.319], [-2.514, 6.871, 14.328], [-4.811, 5.994, 12.935], [-6.889, -2.402, 13.008], [-9.434, 4.423, 12.93], [-2.319, -0.773, 12.952], [-6.202, 0.338, 12.95], [-1.672, 2.024, 12.958], [-5.514, 3.158, 12.904], [-0.941, 4.823, 12.921], [-3.224, 3.988, 11.399], [-7.139, 5.185, 11.399], [-7.829, 2.393, 11.399], [-2.533, 6.78, 11.399], [-6.448, 7.977, 11.399], [-1.842, 9.572, 11.399], [-3.915, 1.197, 11.399], [-8.52, -0.399, 11.399], [-1.612, 1.994, 9.916], [-5.527, 3.191, 9.916], [-6.218, 0.399, 9.916], [-0.921, 4.786, 9.916], [-4.836, 5.983, 9.916], [-9.441, 4.387, 9.916], [-4.145, 8.775, 9.916], [-8.751, 7.179, 9.916], [0.0, 0.0, 8.325], [-3.915, 1.197, 8.325], [-4.606, -1.595, 8.325], [-8.52, -0.399, 8.325], [-3.224, 3.988, 8.325], [-7.829, 2.393, 8.325], [-2.533, 6.78, 8.325], [-7.139, 5.185, 8.325], [-9.441, 4.387, 7.0], [-2.303, -0.798, 7.0], [-4.836, 5.983, 7.0], [-6.908, -2.393, 7.0], [-1.612, 1.994, 7.0], [-6.218, 0.399, 7.0], [-0.921, 4.786, 7.0], [-5.527, 3.191, 7.0]]}, "structure_after_dft": {"cell_A": [[-1.842, 9.572, 0.0], [-9.211, -3.191, 0.0], [0.0, 0.0, 26.506]], "symbols": ["Pt", "Se", "Se", "Pt", "Se", "Se", "Pt", "Se", "Se", "Pt", "Se", "Se", "Pt", "Se", "Se", "Pt", "Se", "Se", "Pt", "Se", "Se", "Pt", "Se", "Se", "Au", "Au", "Au", "Au", "Au", "Au", "Au", "Au", "Au", "Au", "Au", "Au", "Au", "Au", "Au", "Au", "Au", "Au", "Au", "Au", "Au", "Au", "Au", "Au", "Au", "Au", "Au", "Au", "Au", "Au", "Au", "Au", "Au", "Au", "Au", "Au", "Au", "Au", "Au", "Au", "Au", "Au", "Au", "Au", "Au", "Au", "Au", "Au"], "positions_A": [[-10.77, 6.232, 18.0], [-10.748, 8.348, 19.318], [-8.903, 7.283, 16.664], [-12.585, 9.406, 17.999], [-12.568, 11.533, 19.335], [-10.733, 10.436, 16.616], [-7.091, 6.237, 18.054], [-7.099, 8.378, 19.364], [-5.291, 7.319, 16.694], [-8.91, 9.412, 17.986], [-8.921, 11.544, 19.312], [-7.026, 10.511, 16.655], [-10.765, 12.602, 17.976], [-10.788, 14.726, 19.34], [-8.913, 13.704, 16.686], [-3.394, 6.236, 18.036], [-3.397, 8.364, 19.354], [-1.591, 7.272, 16.68], [-5.237, 9.422, 18.029], [-5.226, 11.542, 19.352], [-3.396, 10.468, 16.638], [-7.065, 12.616, 18.013], [-7.074, 14.742, 19.376], [-5.221, 13.679, 16.737], [-4.585, -1.669, 14.323], [-8.561, -0.37, 14.26], [-0.054, 0.105, 14.292], [-3.926, 1.164, 14.315], [-7.802, 2.352, 14.245], [-3.24, 4.012, 14.245], [-7.096, 5.112, 14.259], [-2.525, 6.868, 14.27], [-4.814, 5.983, 12.947], [-6.906, -2.406, 13.0], [-9.436, 4.429, 12.952], [-2.321, -0.778, 12.944], [-6.199, 0.332, 12.957], [-1.661, 2.028, 12.941], [-5.512, 3.138, 12.92], [-0.936, 4.839, 12.948], [-3.224, 3.988, 11.417], [-7.139, 5.185, 11.417], [-7.829, 2.393, 11.417], [-2.533, 6.78, 11.417], [-6.448, 7.977, 11.417], [-1.842, 9.572, 11.417], [-3.915, 1.197, 11.417], [-8.52, -0.399, 11.417], [-1.612, 1.994, 10.004], [-5.527, 3.191, 10.004], [-6.218, 0.399, 10.004], [-0.921, 4.786, 10.004], [-4.836, 5.983, 10.004], [-9.441, 4.387, 10.004], [-4.145, 8.775, 10.004], [-8.751, 7.179, 10.004], [0.0, 0.0, 8.443], [-3.915, 1.197, 8.443], [-4.606, -1.595, 8.443], [-8.52, -0.399, 8.443], [-3.224, 3.988, 8.443], [-7.829, 2.393, 8.443], [-2.533, 6.78, 8.443], [-7.139, 5.185, 8.443], [-9.441, 4.387, 7.142], [-2.303, -0.798, 7.142], [-4.836, 5.983, 7.142], [-6.908, -2.393, 7.142], [-1.612, 1.994, 7.142], [-6.218, 0.399, 7.142], [-0.921, 4.786, 7.142], [-5.527, 3.191, 7.142]]}}, {"contact_thickness": "7 planes", "contact_strains": [0.022, -0.0322], "area_A2": 94.05, "weight": 0.5, "values": {"electron_barrier_eV": null, "hole_barrier_eV": null, "work_function_of_slab_underside_eV": 5.001, "vacuum_level_change_on_adding_sheet_eV": -0.087, "rigid_work_of_separation_J_per_m2": 0.923, "spacing_between_outer_planes_A": 2.413}, "largest_force_eV_per_A": 0.008, "structure_from_learned_potential": {"cell_A": [[-1.842, 9.572, 0.0], [-9.211, -3.191, 0.0], [0.0, 0.0, 27.989]], "symbols": ["Pt", "Se", "Se", "Pt", "Se", "Se", "Pt", "Se", "Se", "Pt", "Se", "Se", "Pt", "Se", "Se", "Pt", "Se", "Se", "Pt", "Se", "Se", "Pt", "Se", "Se", "Au", "Au", "Au", "Au", "Au", "Au", "Au", "Au", "Au", "Au", "Au", "Au", "Au", "Au", "Au", "Au", "Au", "Au", "Au", "Au", "Au", "Au", "Au", "Au", "Au", "Au", "Au", "Au", "Au", "Au", "Au", "Au", "Au", "Au", "Au", "Au", "Au", "Au", "Au", "Au", "Au", "Au", "Au", "Au", "Au", "Au", "Au", "Au", "Au", "Au", "Au", "Au", "Au", "Au", "Au", "Au"], "positions_A": [[-10.763, 6.226, 19.609], [-10.732, 8.345, 20.929], [-8.901, 7.272, 18.257], [-12.569, 9.398, 19.588], [-12.561, 11.534, 20.922], [-10.716, 10.425, 18.207], [-7.089, 6.237, 19.666], [-7.093, 8.377, 20.989], [-5.295, 7.325, 18.305], [-8.893, 9.402, 19.585], [-8.914, 11.552, 20.906], [-7.005, 10.502, 18.252], [-10.759, 12.598, 19.551], [-10.778, 14.705, 20.946], [-8.902, 13.716, 18.27], [-3.394, 6.23, 19.627], [-3.395, 8.352, 20.981], [-1.597, 7.281, 18.26], [-5.224, 9.426, 19.647], [-5.212, 11.561, 20.962], [-3.388, 10.459, 18.248], [-7.051, 12.616, 19.597], [-7.062, 14.73, 20.984], [-5.206, 13.678, 18.309], [-4.566, -1.682, 15.864], [-8.56, -0.363, 15.792], [-0.047, 0.108, 15.806], [-3.956, 1.174, 15.848], [-7.812, 2.357, 15.771], [-3.241, 4.025, 15.794], [-7.104, 5.106, 15.804], [-2.509, 6.87, 15.811], [-4.809, 5.991, 14.42], [-6.892, -2.403, 14.498], [-9.433, 4.423, 14.413], [-2.319, -0.776, 14.438], [-6.204, 0.337, 14.432], [-1.671, 2.022, 14.439], [-5.514, 3.158, 14.388], [-0.941, 4.822, 14.402], [-3.224, 3.988, 12.898], [-7.139, 5.185, 12.898], [-7.829, 2.393, 12.898], [-2.533, 6.78, 12.898], [-6.448, 7.977, 12.898], [-1.842, 9.572, 12.898], [-3.915, 1.197, 12.898], [-8.52, -0.399, 12.898], [-1.612, 1.994, 11.377], [-5.527, 3.191, 11.377], [-6.218, 0.399, 11.377], [-0.921, 4.786, 11.377], [-4.836, 5.983, 11.377], [-9.441, 4.387, 11.377], [-4.145, 8.775, 11.377], [-8.751, 7.179, 11.377], [0.0, 0.0, 9.916], [-3.915, 1.197, 9.916], [-4.606, -1.595, 9.916], [-8.52, -0.399, 9.916], [-3.224, 3.988, 9.916], [-7.829, 2.393, 9.916], [-2.533, 6.78, 9.916], [-7.139, 5.185, 9.916], [-9.441, 4.387, 8.308], [-2.303, -0.798, 8.308], [-4.836, 5.983, 8.308], [-6.908, -2.393, 8.308], [-1.612, 1.994, 8.308], [-6.218, 0.399, 8.308], [-0.921, 4.786, 8.308], [-5.527, 3.191, 8.308], [-7.829, 2.393, 7.0], [-2.533, 6.78, 7.0], [-3.224, 3.988, 7.0], [-7.139, 5.185, 7.0], [0.0, 0.0, 7.0], [-4.606, -1.595, 7.0], [-8.52, -0.399, 7.0], [-3.915, 1.197, 7.0]]}, "structure_after_dft": {"cell_A": [[-1.842, 9.572, 0.0], [-9.211, -3.191, 0.0], [0.0, 0.0, 27.989]], "symbols": ["Pt", "Se", "Se", "Pt", "Se", "Se", "Pt", "Se", "Se", "Pt", "Se", "Se", "Pt", "Se", "Se", "Pt", "Se", "Se", "Pt", "Se", "Se", "Pt", "Se", "Se", "Au", "Au", "Au", "Au", "Au", "Au", "Au", "Au", "Au", "Au", "Au", "Au", "Au", "Au", "Au", "Au", "Au", "Au", "Au", "Au", "Au", "Au", "Au", "Au", "Au", "Au", "Au", "Au", "Au", "Au", "Au", "Au", "Au", "Au", "Au", "Au", "Au", "Au", "Au", "Au", "Au", "Au", "Au", "Au", "Au", "Au", "Au", "Au", "Au", "Au", "Au", "Au", "Au", "Au", "Au", "Au"], "positions_A": [[-10.754, 6.229, 19.509], [-10.728, 8.343, 20.832], [-8.887, 7.275, 18.173], [-12.568, 9.398, 19.508], [-12.545, 11.525, 20.842], [-10.721, 10.43, 18.125], [-7.073, 6.233, 19.561], [-7.088, 8.376, 20.872], [-5.272, 7.315, 18.203], [-8.895, 9.408, 19.489], [-8.895, 11.536, 20.82], [-7.013, 10.505, 18.159], [-10.746, 12.595, 19.481], [-10.77, 14.72, 20.846], [-8.891, 13.7, 18.19], [-3.374, 6.232, 19.542], [-3.381, 8.36, 20.862], [-1.567, 7.271, 18.182], [-5.225, 9.419, 19.538], [-5.212, 11.535, 20.864], [-3.386, 10.462, 18.153], [-7.045, 12.611, 19.516], [-7.052, 14.735, 20.88], [-5.2, 13.676, 18.242], [-4.591, -1.664, 15.811], [-8.55, -0.38, 15.751], [-0.046, 0.102, 15.78], [-3.914, 1.169, 15.803], [-7.8, 2.353, 15.735], [-3.238, 4.005, 15.732], [-7.108, 5.125, 15.747], [-2.537, 6.862, 15.767], [-4.817, 5.986, 14.398], [-6.904, -2.405, 14.442], [-9.443, 4.421, 14.401], [-2.316, -0.782, 14.398], [-6.196, 0.339, 14.406], [-1.653, 2.022, 14.389], [-5.518, 3.147, 14.369], [-0.931, 4.833, 14.395], [-3.224, 3.988, 12.901], [-7.139, 5.185, 12.901], [-7.829, 2.393, 12.901], [-2.533, 6.78, 12.901], [-6.448, 7.977, 12.901], [-1.842, 9.572, 12.901], [-3.915, 1.197, 12.901], [-8.52, -0.399, 12.901], [-1.612, 1.994, 11.412], [-5.527, 3.191, 11.412], [-6.218, 0.399, 11.412], [-0.921, 4.786, 11.412], [-4.836, 5.983, 11.412], [-9.441, 4.387, 11.412], [-4.145, 8.775, 11.412], [-8.751, 7.179, 11.412], [0.0, 0.0, 9.988], [-3.915, 1.197, 9.988], [-4.606, -1.595, 9.988], [-8.52, -0.399, 9.988], [-3.224, 3.988, 9.988], [-7.829, 2.393, 9.988], [-2.533, 6.78, 9.988], [-7.139, 5.185, 9.988], [-9.441, 4.387, 8.411], [-2.303, -0.798, 8.411], [-4.836, 5.983, 8.411], [-6.908, -2.393, 8.411], [-1.612, 1.994, 8.411], [-6.218, 0.399, 8.411], [-0.921, 4.786, 8.411], [-5.527, 3.191, 8.411], [-7.829, 2.393, 7.111], [-2.533, 6.78, 7.111], [-3.224, 3.988, 7.111], [-7.139, 5.185, 7.111], [0.0, 0.0, 7.111], [-4.606, -1.595, 7.111], [-8.52, -0.399, 7.111], [-3.915, 1.197, 7.111]]}}], "notes_on_the_results": {"why_null": "Values of electron_barrier_eV and hole_barrier_eV that aren't known to be sound are left out.", "notes": ["some of the sheet's atoms lie about a bond's length from the contact's, so mixed states may lie in its gap"]}, "run_times": ["starting structure from the learned potential PET-MAD, 2 runs (72 to 80 atoms): 55 s each on 16 vCPUs (AMD EPYC).", "r²SCAN+rVV10 relaxation in our DFT code, 2 runs (72 to 80 atoms): 441 to 505 s each on 16 vCPUs (AMD EPYC).", "r²SCAN+rVV10 single point in our DFT code, 2 runs (72 to 80 atoms): 183 to 474 s each on 60 vCPUs (AMD EPYC).", "r²SCAN+rVV10 single points on the whole and its two parts in our DFT code (72 atoms): 194 s on 16 vCPUs (AMD EPYC).", "r²SCAN+rVV10 single points on the whole and its two parts in our DFT code (80 atoms): 285 s on 16 vCPUs (AMD EPYC).", "single point in r²SCAN+rVV10, in our DFT code, 2 runs (48 to 56 atoms): 67 to 120 s each on 16 vCPUs (AMD EPYC, Intel Xeon)."]}